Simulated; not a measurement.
{"formula": "Ag3ClF3", "space_group": "P-1", "property": "relaxed structure and formation energy", "method": {"name": "r²SCAN", "program": "dft", "known_error": "On oxides and halides in our tests, it missed measured formation enthalpies by 0.07 eV per atom and volumes by 1% on average. Its competing phases and elements may have used any of our builds. Put on one zero, their energies agreed within 0.13 meV per atom in nine of ten, but about one magnetic run in fifty ended in another state."}, "notes": ["The hull is built from a list of measured and predicted phases of these elements, in the same method. Most of those were relaxed by a learned potential and then loosely by DFT, which in a few left the potential's cell as it was.", "In our tests the cohesive energies of 22 transition metals missed by 0.4 eV per atom on average, and a compound carries its elements' errors in proportion.", "A label such as Ag1 counts that element's sites, in the structure's order.", "The formation energy is relative to fcc Ag, Cl₂ molecules and F₂ molecules.", "Our list of phases has no other structure of this formula, so none was compared.", "r²SCAN can choose the wrong magnetic order, or give one to a crystal that really has none."], "caution": "Some of these results are doubtful; see the notes after them.", "values": {"formation_energy_eV_per_atom": -1.073, "energy_above_hull_meV_per_atom": 16, "cohesive_energy_eV_per_atom": 2.86, "band_gap_eV": 0.29, "gap_is_direct": false, "least_direct_gap_eV": 0.47, "density_g_per_cm3": 5.8, "volume_Å3_per_atom": 17.01, "magnetic_order": "antiferromagnetic", "kind_of_order_is_decided_in_this_method": true, "net_moment_μB_per_formula_unit": 0.0, "dimensions_of_bonding": 3, "is_polar": false, "nearest_neighbours_Å": {"Ag–F": 2.1, "Ag–Cl": 2.5}, "neighbours": {"Ag1": "4 F (3 at 2.10 to 2.20 and 1 at 2.63 Å) and 2 Cl at 2.50 and 2.97 Å [AgF₄Cl₂ octahedron, uneven bonds, angles 79 to 98°]", "Ag2": "4 F at 2.34 to 2.51 Å and 2 Cl at 2.58 and 2.62 Å", "Ag3": "5 F (4 at 2.36 to 2.51 and 1 at 2.89 Å), 1 Cl at 2.74 Å and 1 Ag at 2.94 Å [1 more F at 2.98 Å]", "Cl": "5 Ag at 2.50 to 2.97 Å", "F1": "4 Ag (1 at 2.10, 2 at 2.36 to 2.37 and 1 at 2.89 Å)", "F2": "4 Ag at 2.13 to 2.42 Å", "F3": "5 Ag at 2.20 to 2.63 Å"}, "lowest_mixture_of_other_formulas": [{"formula": "Ag3F4", "space_group": "I-42d", "share_of_atoms": 0.5, "formation_energy_eV_per_atom": -1.241, "structure_is_by_analogy": true}, {"formula": "AgCl", "space_group": "Fm-3m", "share_of_atoms": 0.286, "formation_energy_eV_per_atom": -0.642, "structure_is_from": "the Materials Project"}, {"formula": "AgF2", "space_group": "Pbca", "share_of_atoms": 0.214, "formation_energy_eV_per_atom": -1.328, "structure_is_from": "the Materials Project"}], "energy_above_that_mixture_meV_per_atom": 16}, "structure": {"cell": {"a": 3.506, "b": 6.337, "c": 10.969, "alpha": 84.48, "beta": 90.39, "gamma": 79.08}, "sites": [["Ag", "2i", 0.1447, 0.1942, 0.2702], ["Ag", "2i", 0.1792, 0.2006, 0.8901], ["Ag", "2i", 0.5804, 0.3053, 0.5873], ["Cl", "2i", 0.4298, 0.5149, 0.1955], ["F", "2i", -0.0719, 0.6852, 0.5583], ["F", "2i", 0.2308, 0.0669, 0.0972], ["F", "2i", 0.1818, 1.0649, 0.6824]], "relaxed_in": "r²SCAN", "before_relaxation": {"source": "a calculated one from the Alexandria database", "space_group": "P-1", "cell": {"a": 3.731, "b": 6.584, "c": 11.088, "alpha": 80.3, "beta": 84.16, "gamma": 81.05}, "sites": [["Ag", "2i", 0.0849, 0.2458, 0.2667], ["Ag", "2i", 0.2177, 0.1318, 0.8811], ["Ag", "2i", 0.3982, 0.3219, 0.5898], ["Cl", "2i", 0.3954, 0.571, 0.2155], ["F", "2i", 0.0222, 0.6962, 0.5434], ["F", "2i", 0.1799, 0.144, 0.0843], ["F", "2i", 0.2799, 0.9988, 0.699]]}}, "notes_on_the_results": {"notes": ["DFT reaches this structure both by itself and after a learned potential has taken the relaxation's first steps. No distortion of lower symmetry was looked for, except any that an order of spins or orbitals brings, so the crystal may be unstable against one.", "The crystal's relaxation moved far from the starting structure.", "Through its 2 Cl and 4 F, Ag1 shares edges with 7 Ag, and corners with 8 Ag (Ag–F/Cl–Ag 92 to 175°). Through its 2 Cl and 4 F, Ag2 shares edges with 9 Ag, and corners with 3 Ag (Ag–F/Cl–Ag 137 to 175°). Through its 1 Cl and 5 F, Ag3 shares edges with 8 Ag, and corners with 5 Ag (Ag–F/Cl–Ag 92 to 167°).", "The band gap is indirect, from the zone-boundary point k = (0.5, 0, −0.5) to the zone-boundary point k = (0.5, 0.5, 0.5). The least direct gap lies at a point near k = (0.48, 0.5, 0.2). Here k is in the reciprocal axes of the conventional cell.", "Without a U, the gap in r²SCAN of a compound with moments on an open d shell can be several times too narrow."]}, "run_times": {"relaxation_and_ground_state": ["The learned potential PET-MAD, first guess at the structure, which DFT may not use (14 atoms): 13 s on 4 vCPUs (AMD EPYC).", "r²SCAN single point, 2 runs (14 atoms, spin-polarised): 13 s (36 k-points) and 27 s (42 k-points) on 4 vCPUs.", "r²SCAN single point, 23 runs: from 5 s (14 atoms, 96 k-points, light settings) to 62 s (14 atoms, 448 k-points, spin-polarised) on 16 vCPUs, summing to 6.4 min.", "r²SCAN relaxation, 3 runs (14 atoms, spin-polarised): from 11 s (64 k-points, 2 steps) to 45 s (180 k-points, 7 steps) on 16 vCPUs, summing to 86 s.", "r²SCAN single point with band energies, 3 runs (14 atoms, 180 k-points, spin-polarised): from 34 s (bands at 45 k-points) to 74 s (bands at 273 k-points) on 16 vCPUs (AMD EPYC), summing to 2.5 min.", "Together these used 2.8 vCPU-hours."]}}